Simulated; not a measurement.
{"formula": "Rh4Pt3Sn", "space_group": "C2/m", "property": "band gap", "method": {"name": "HSE06, without phonons or spin–orbit coupling", "program": "dft", "known_error": "In our tests HSE06 closed several narrow gaps, of up to 0.3 eV, and an optical one of 0.75 eV. A zero can also be false where the real crystal has a lower symmetry."}, "structure": {"cell": {"a": 8.666, "b": 3.947, "c": 7.884, "beta": 117.18}, "sites": [["Rh", "4i", 0.2489, 0, 0.3721], ["Rh", "4i", 0.2502, 0, 0.876], ["Pt", "2a", 0, 0, 0], ["Pt", "4i", 0.4999, 0, 0.7542], ["Sn", "2c", 0, 0, 0.5]], "relaxed_in": "r²SCAN", "starting_structure": "a calculated one from the Alexandria database"}, "values": {"band_gap_eV": 0.0, "band_gap_with_spin_orbit_eV": null}, "ground_state": {"method": "r²SCAN", "program": "dft", "energy_above_hull_meV_per_atom": 69, "band_gap_eV": 0.0, "band_gap_with_spin_orbit_eV": 0.0, "magnetic_order": "none"}, "notes_on_the_results": {"notes": ["HSE06 with spin–orbit coupling wasn't run, since so plain a metal would have no gap with it either."]}, "run_times": {"this_property": ["HSE06 single point with band energies (8 atoms, 189 k-points, bands at 15 k-points): 24 s on 16 vCPUs (AMD EPYC)."]}}